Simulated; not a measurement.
{"formula": "Ca3In2Ge3O12", "space_group": "Ia-3d", "property": "orbital make-up of the electronic states", "method": {"name": "r²SCAN, with Löwdin's projections of the states", "program": "our DFT code", "known_error": "In our tests on 61 crystals, our DFT code and VASP agreed within 0.05 eV on a centre and 1 point on a share nine times in ten, but another choice of orbitals often changes a share by 10 to 60% of itself, and typically moves a centre by 0.1 eV, or by 0.3 for an early metal's d and 0.7 for a metal's p."}, "notes": ["Our DFT code projects the states on free atoms' orbitals, made orthogonal by Löwdin's method, and our own script averages over energy, so counts and shares are approximate.", "A shell's centre is the mean energy of the middle 80% of its filled states, over all its element's atoms, and its marks are the means around their 10% and 90% points. Its count includes its share of the bonds, so a formally empty shell has one too.", "What a shell has below the lowest energy that is counted, as in the 2s bands of N, O and F, is left out, so its count can be short.", "Energies are from the valence-band top, and states are counted down to −12 eV, or −17 for In 5s and Ge 4s. A shell may have gaps between its marks, so its centre is a mean and needn't be a level. Weight in a distant band can pull a mark far out, and the centre too.", "The shares of the highest filled and the lowest empty state are means over any states that are degenerate with them. Those within 0.3 eV can differ, since a flatter band nearby can outweigh that state.", "The empty d shell of Ca is projected on for the shares, and not for the counts.", "The d shell of Ca is wide enough to take in part of the neighbours' states, so its weight in the filled states can be too high.", "These states are calculated without spin–orbit coupling, which would split In 5p.", "The remaining notes are on the crystal's structure and ground state.", "The gap in r²SCAN is typically 20 to 30% too narrow, by our tests."], "caution": "Some of these results are doubtful; see the notes after them.", "structure": {"cell": {"a": 12.602}, "sites": [["Ca", "24c", 0.125, 0, 0.25], ["In", "16a", 0, 0, 0], ["Ge", "24d", 0.375, 0, 0.25], ["O", "96h", 0.0349, 0.0552, 0.6578]], "relaxed_in": "r²SCAN", "starting_structure": "a calculated one from the Materials Project"}, "values": {"filled_shells": {"In 5s": {"electrons_per_atom": 0.5, "centre_eV": -4.89, "lower_mark_eV": -6.9, "upper_mark_eV": -2.5}, "In 5p": {"electrons_per_atom": 0.7, "centre_eV": -3.1, "lower_mark_eV": -5.3, "upper_mark_eV": -1.5}, "Ge 4s": {"electrons_per_atom": 0.6, "centre_eV": -6.48, "lower_mark_eV": -7.7, "upper_mark_eV": -5.2}, "Ge 4p": {"electrons_per_atom": 1.0, "centre_eV": -3.49, "lower_mark_eV": -4.8, "upper_mark_eV": -2.1}, "O 2p": {"electrons_per_atom": 5.1, "centre_eV": -1.81, "lower_mark_eV": -4.7, "upper_mark_eV": -0.3}}, "shares_within_0.3_eV_of_the_valence_band_top_percent": {"O 2p": 95, "Ca 3d": 1, "the rest": 3}, "shares_within_0.3_eV_of_the_conduction_band_bottom_percent": {"Ge 4s": 18, "In 5s": 15, "O 2p": 11, "Ca 3d": 3, "In 5p": 1, "the rest": 51}, "shares_of_the_highest_filled_state_percent": {"O 2p": 95, "Ca 3d": 1, "Ge 4p": 1, "the rest": 3}, "shares_of_the_lowest_empty_state_percent": {"Ge 4s": 18, "In 5s": 15, "O 2p": 8, "Ca 3d": 3, "the rest": 55}}, "ground_state": {"method": "r²SCAN", "program": "our DFT code", "energy_above_hull_meV_per_atom": 0, "magnetic_order": "none"}, "notes_on_the_results": {"notes": ["The rest of the states lies in shells that aren't named, such as most elements' outer s, or in no orbital, as between the atoms. At the conduction-band bottom it is so large that the named shells are a poor description. Most metals' empty p shells aren't projected on, so their neighbours' counts and shares take in part of that weight."]}, "run_times": {"this_property": ["Our DFT code, r²SCAN single point with density of states, 2 runs (80 atoms, 3×3×3 k-mesh, 7×7×7 k-mesh for the density of states): 3.4 to 3.9 min each on 16 vCPUs (Intel Xeon).", "Of these, the runs added for the analysis of the shells (methods run: r²SCAN) used 55 vCPU-minutes.", "Of these, the runs added for the analysis of the band edges (methods run: r²SCAN) used 63 vCPU-minutes.", "A calculation may also rest on runs that weren't added for it."]}}